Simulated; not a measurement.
{"formula": "YMgIn", "space_group": "P-62m", "property": "a calculation that gave no result", "of": {"calculation": "a search for hops in a learned potential", "settings": {"ion": "In", "by": "vacancy"}}, "method": {"name": "a search for hops in a learned potential, for the crystal as relaxed in r²SCAN", "program": "UPET 0.3.1, and the DFT code"}, "structure": {"cell": {"a": 7.523, "c": 4.666}, "sites": [["Y", "3f", 0.4341, 0, 0], ["Mg", "3g", 0.7587, 0, 0.5], ["In", "1a", 0, 0, 0], ["In", "2d", "1/3", "2/3", 0.5]], "relaxed_in": "r²SCAN", "starting_structure": "a calculated one from the Materials Project"}, "ground_state": {"method": "r²SCAN", "program": "dft", "energy_above_hull_meV_per_atom": 0, "magnetic_order": "none"}, "notes_on_the_results": {"notes": ["No barrier is given for In by vacancies, since the lowest path that was found between In's own sites needs a hop of 4.34 Å, while Mg's lie 2.92 Å from them, so that a cycle of jumps through those, which isn't tried, may be lower. So DFT had no sound path to calculate. The search ran in the learned potential PET-MAD, in a supercell of 54 atoms that repeats every 12.0 Å, with the crystal's lattice held. The vacancy and its saddles were then relaxed again in a cell of 324 atoms (20.1 Å), whose energies are given. The vacancy is lowest at In1. It is 0.45 eV higher at In2. Energies are counted from the vacancy's lowest form. The vacancy's hops are one from In2 to In2, of 4.34 Å along ⟨1 −1 0⟩, with its saddle at 3.62 eV; one from In2 to In2, of 4.67 Å along c, at 3.75 eV; one from In1 to In2, of 4.93 Å, at 3.81 eV; one from In1 to In1, of 4.67 Å along c, at 4.48 eV. As the potential relaxes them, without DFT, the hops that it followed to a saddle cross the crystal in the ab plane at 3.62 eV, which fails a check and may be far off. That figure doesn't count as a value. Every barrier, place, length and energy here, but the perfect crystal's, comes from structures that the learned potential relaxed and DFT didn't. Within one search, any second potential only recalculates the energies, with no atom moved, and its figures aren't given here."]}, "run_times": {"this_calculation": ["The learned potential PET-MAD, relaxations and nudged elastic bands for a vacancy's hops, then single points of the smaller cell in PET-OMat (53 atoms, at least 4 paths, minima and saddles relaxed again with 323 atoms): 2.3 min on 16 vCPUs (AMD EPYC)."]}}